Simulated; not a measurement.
{"formula": "Ag4Te", "space_group": "I4/m", "property": "plasma frequency and Fermi velocity", "method": {"name": "r²SCAN", "program": "The DFT code and BoltzTraP2 26.3.1", "known_error": "In our tests on 28 metals, its plasma frequencies missed the measured ones by 13% in the median and were mostly too high, most of all in the magnets Fe and FeSn, at 1.7 and 2.6 times the measured."}, "notes": ["BoltzTraP2 interpolated the bands from 2130 irreducible k-points. The sums over the Fermi surface are at 300 K, without spin–orbit coupling. The plasma frequency is Drude's, unscreened. All electrons are taken to have one mean free path λ, which isn't calculated. Correlations that make electrons heavier are left out."], "values": {"plasma_frequency_eV": 3.4, "rms_fermi_velocity_1e5_m_per_s": 8.08, "resistivity_times_mean_free_path_1e-16_ohm_m2": 35.4, "lowest_plasma_frequency_eV": 2.88, "highest_plasma_frequency_eV": 3.64, "resistivity_times_mean_free_path_along_best_axis_1e-16_ohm_m2": 31.1, "resistivity_times_mean_free_path_along_worst_axis_1e-16_ohm_m2": 49.1}, "structure": {"cell": {"a": 6.913, "c": 4.147}, "sites": [["Ag", "8h", 0.1854, 0.405, 0], ["Te", "2a", 0, 0, 0]], "relaxed_in": "r²SCAN", "starting_structure": "a calculated one from the Alexandria database"}, "ground_state": {"method": "r²SCAN", "program": "dft", "energy_above_hull_meV_per_atom": 98, "magnetic_order": "none"}, "notes_on_the_results": {"notes": ["The plasma frequency is 3.64 eV in the ab plane and 2.88 along c, with a root mean square of 3.40. On their own k-mesh, these sums have 0.13 states per eV and atom at the Fermi level.", "The resistivity times λ is 31.1 × 10⁻¹⁶ Ω m² in the ab plane and 49.1 along c, with a harmonic mean of 35.4."]}, "run_times": {"this_property": ["r²SCAN single point with band energies, 5 runs (5 atoms, 500 k-points): from 14 s (bands at 112 k-points) to 26 s (bands at 320 k-points) on 4 vCPUs (AMD EPYC), summing to 1.7 min.", "r²SCAN single point with band energies, 3 runs (5 atoms, 500 k-points): from 9 s (bands at 791 k-points) to 11 s (bands at 1,065 k-points) on 16 vCPUs (AMD EPYC), summing to 31 s.", "BoltzTraP2, band interpolation and Boltzmann transport, 4 runs (5 atoms, 2 bands): from 5 s (112 irreducible k-points) to 26 s (2,130 irreducible k-points) on 4 vCPUs (AMD EPYC), summing to 44 s.", "Together these used 18 vCPU-minutes."]}}